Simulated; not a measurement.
{"formula": "Na2Ag2NiCl6", "space_group": "C2/m", "property": "relaxed structure and formation energy", "method": {"name": "r²SCAN+U+rVV10 (U = 2.4 eV on Ni)", "program": "dft", "known_error": "On oxides and halides with a U in our tests, it missed measured formation enthalpies by 0.03 eV per atom and volumes by 2% on average. Its competing phases and elements may have used any of our builds. Put on one zero, their energies agreed within 0.13 meV per atom in nine of ten, but about one magnetic run in fifty ended in another state."}, "notes": ["A learned potential took the relaxation's first steps, and DFT finished it. No distortion of lower symmetry was looked for, except any that an order of spins or orbitals brings, so the crystal may be unstable against one.", "The hull is built from a list of measured and predicted phases of these elements, in the same method. Most of those were relaxed by a learned potential and then loosely by DFT, which in a few left the potential's cell as it was.", "The energies of the metals with a U, and of O₂, F₂ and Cl₂, each have a shift that is fitted to measured formation enthalpies.", "A label such as Cl1 counts that element's sites, in the structure's order.", "The formation energy is relative to bcc Na, fcc Ag, Ni's fitted energy and Cl₂'s fitted energy.", "Our list of phases has no other structure of this formula, so none was compared.", "Its gap is called direct or indirect in the zone of the magnetic cell, which is twice as large as the crystal's primitive cell and folds its bands.", "In our tests on five chlorides and bromides, the gap in r²SCAN with a U was up to 1.5 eV too narrow.", "r²SCAN+U+rVV10 can choose the wrong magnetic order, or give one to a crystal that really has none."], "caution": "Some of these results are doubtful; see the notes after them.", "values": {"formation_energy_eV_per_atom": -1.229, "energy_above_hull_meV_per_atom": 40, "band_gap_eV": 2.38, "gap_is_direct": false, "least_direct_gap_eV": 2.42, "density_g_per_cm3": 3.78, "volume_Å3_per_atom": 21.31, "magnetic_order": "antiferromagnetic", "kind_of_order_is_decided_in_this_method": true, "net_moment_μB_per_formula_unit": 0.0, "dimensions_of_bonding": 3, "is_polar": false, "nearest_neighbours_Å": {"Ni–Cl": 2.39, "Ag–Cl": 2.68, "Na–Cl": 2.71}, "neighbours": {"Na": "6 Cl (2 at 2.71, 2 at 2.72 and 2 at 2.78 Å) [NaCl₆ octahedron, angles 78 to 98°]", "Ag": "6 Cl (2 at 2.68, 2 at 2.78 and 2 at 2.79 Å) [AgCl₆ octahedron, angles 78 to 94°]", "Ni": "6 Cl (2 at 2.39 and 4 at 2.48 Å) [NiCl₆ octahedron]", "Cl1": "1 Ni at 2.39 Å, 2 Na at 2.71 Å and 2 Ag at 2.78 Å", "Cl2": "1 Ni at 2.48 Å, 2 Ag at 2.68 and 2.79 Å and 2 Na at 2.72 and 2.78 Å"}, "shortest_distances_of_other_pairs_Å": {"Na–Ag": 3.72, "Ag–Ag": 3.73, "Na–Na": 3.75, "Na–Ni": 3.81, "Ag–Ni": 3.85}, "lowest_mixture_of_other_formulas": [{"formula": "AgCl", "space_group": "Fm-3m", "share_of_atoms": 0.364, "formation_energy_eV_per_atom": -0.617, "structure_is_from": "the Materials Project"}, {"formula": "NaCl", "space_group": "Fm-3m", "share_of_atoms": 0.364, "formation_energy_eV_per_atom": -2.091, "structure_is_from": "the Materials Project"}, {"formula": "NiCl2", "space_group": "R-3m", "share_of_atoms": 0.273, "formation_energy_eV_per_atom": -1.039, "structure_is_from": "the Materials Project"}], "energy_above_that_mixture_meV_per_atom": 40}, "structure": {"cell": {"a": 6.714, "b": 11.36, "c": 6.539, "beta": 109.95}, "sites": [["Na", "4g", 0, 0.335, 0], ["Ag", "4h", 0, 0.1788, 0.5], ["Ni", "2a", 0, 0, 0], ["Cl", "4i", 0.2171, 0, 0.777], ["Cl", "8j", 0.2278, 0.1527, 0.2373]], "relaxed_in": "r²SCAN+U+rVV10 (U = 2.4 eV on Ni)", "before_relaxation": {"source": "a calculated one from the Alexandria database", "space_group": "C2/m", "cell": {"a": 6.92, "b": 11.794, "c": 6.847, "beta": 99.17}, "sites": [["Na", "4g", 0, 0.336, 0], ["Ag", "4h", 0, 0.1318, 0.5], ["Ni", "2a", 0, 0, 0], ["Cl", "4i", 0.2532, 0, 0.7991], ["Cl", "8j", 0.1746, 0.1488, 0.2117]]}}, "notes_on_the_results": {"notes": ["The crystal's relaxation moved far from the starting structure.", "Through its 6 Cl, Na shares edges with 3 Na, 4 Ag and 3 Ni, and corners with 4 Ag. Through its 6 Cl, Ag shares edges with 4 Na, 3 Ag and 2 Ni, and corners with 4 Na and 2 Ni. Through its 6 Cl, Ni shares edges with 6 Na and 4 Ag, and corners with 4 Ag.", "Occupations of the d shells' natural orbitals, out of 1 for each spin, with U = 2.4 eV on Ni: Ni, majority 1.00 × 5 and minority 1.00 × 3, 0.18, 0.16."]}, "run_times": {"relaxation_and_ground_state": ["The learned potential PET-OMat, first guess at the structure, which DFT may not use (11 atoms): 8 s on 4 vCPUs (AMD EPYC).", "r²SCAN+U+rVV10 single point, 10 runs: from 9 s (11 atoms, 3×3×3 k-mesh, light settings) to 33 s (22 atoms, 15 k-points, spin-polarised, light settings) on 4 vCPUs (Intel Xeon), summing to 3.3 min.", "r²SCAN+U+rVV10 single point, 13 runs (spin-polarised): from 5 s (11 atoms, 84 k-points, light settings) to 40 s (22 atoms, 96 k-points) on 16 vCPUs, summing to 3.7 min.", "r²SCAN+U+rVV10 relaxation, 2 runs (11 atoms, 36 k-points, spin-polarised): 9 s (2 steps) and 24 s (9 steps) on 16 vCPUs (Intel Xeon).", "r²SCAN+U+rVV10 single point with band energies, 3 runs (22 atoms, 96 k-points, spin-polarised): from 47 s (bands at 81 k-points) to 96 s (bands at 84 k-points) on 16 vCPUs (Intel Xeon), summing to 3.2 min.", "Together these used 2.2 vCPU-hours."]}}